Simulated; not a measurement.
{"formula": "Nd2HfS5", "space_group": "Pnma", "property": "refractive index and optical absorption", "method": {"name": "r²SCAN by independent particles, moved to HSE06's gap, without excitons, local fields, phonons or spin–orbit coupling", "program": "our DFT code"}, "notes": ["The 4f electrons of Nd are held in the core, so every transition from or to them is missing, and the real crystal can absorb light below these onsets.", "The onsets share the error of HSE06's gap. In our tests on six semiconductors with 4f electrons in the core, HSE06's gap was narrower than the measured one, mostly an edge of absorption, by 0.35 eV on average and by up to 0.6.", "The remaining notes are on the crystal's structure and ground state.", "Nd is calculated as trivalent, with its 4f electrons held in the core, so their moment and levels are left out. Its PAW file is pslibrary's, regenerated with an added f projector that was set by agreement with VASP.", "The gap in r²SCAN is typically 20 to 30% too narrow, by our tests.", "The ground state's values with spin–orbit coupling are our DFT code's without it, plus the changes that VASP finds in r²SCAN, since our DFT code can't add it with our PAW files that hold 4f electrons in the core."], "caution": "Some of these results are doubtful; see the notes after them.", "structure": {"cell": {"a": 11.616, "b": 7.995, "c": 7.384}, "sites": [["Nd", "8d", 0.1756, 0.001, 0.0371], ["Hf", "4c", 0.4929, 0.25, 0.0725], ["S", "4c", 0.2053, 0.25, 0.3244], ["S", "4c", 0.3161, 0.25, 0.8457], ["S", "4c", 0.4951, 0.25, 0.4417], ["S", "8d", 0.0839, 0.0345, 0.6658]], "relaxed_in": "r²SCAN", "starting_structure": "a calculated one from the Materials Project"}, "values": {"refractive_index_at_long_wavelengths": 2.77, "electronic_permittivity": 7.68, "refractive_index_at_589_nm": 3.0, "refractive_index_at_589_nm_by_polarisation": {"along a": 2.98, "along b": 3.06, "along c": 2.96}, "birefringence_at_long_wavelengths": 0.071, "birefringence_at_589_nm": 0.103, "abbe_number": null, "onset_of_direct_absorption_at_1_per_μm_eV": 2.5, "onset_above_band_gap_eV": 0.7, "onset_of_direct_absorption_at_10_per_μm_eV": 3.21, "direct_absorption_at_589_nm_per_μm": 0.13, "efficiency_of_an_ideal_solar_cell_0.5_μm_thick_by_direct_absorption_percent": 11.0}, "ground_state": {"method": "r²SCAN", "program": "our DFT code", "energy_above_hull_meV_per_atom": 0, "magnetic_order_without_4f_moments": "none"}, "notes_on_the_results": {"notes": ["Every transition is moved up by 0.46 eV, which makes the least direct gap 1.81 eV, as in HSE06. That is also its band gap.", "The transition across r²SCAN's least direct gap, at Γ, is weak: its Kane energy 2|p|²/m is 0.06 eV, as a mean over polarisations (0.00 along a, 0.00 along b and 0.17 along c). The first transition at that point whose mean Kane energy is 1 eV or more lies 1.08 eV higher.", "Direct absorption that is under 1 per μm, but can still matter in a thick piece, begins at the least direct gap of 1.81 eV.", "Some polarisation reaches 1 per μm at 2.33 eV, and at 2.57 eV all of them do, a spread of 0.24 eV. By axis, it is first reached at 2.57 eV along a, 2.33 eV along b and 2.43 eV along c.", "Up to 9 eV, the mean ε₂, smoothed, has a peak of 12 at 5.5 eV.", "Light of 589 nm lies above the direct gap, so the index there is the real part of a complex one, which we haven't tested and which can change fast with the wavelength. The mean index rises by 0.2129 from 656 to 486 nm, for an Abbe number of 9.4, which doesn't count, since the crystal absorbs at or near those wavelengths.", "Sunlight (AM1.5G) offers 19.5 mA/cm² above the band gap of 1.81 eV, of which a film 500 nm thick on a mirror, with no reflection at its front, absorbs 8.0. With only the radiative loss of a perfect absorber with that gap, a film's efficiency would be 11.0%."], "on_the_method": {"known_error": "We have no test with 4f electrons held in the core, and in our tests on 54 other crystals with direct gaps over 1.2 eV, it missed the refractive index measured below the gap by 3% on average."}}, "run_times": {"this_property": ["Our DFT code, HSE06 single point with band energies (32 atoms, 24 k-points, bands at 1 k-point): 7.1 min on 32 vCPUs (AMD EPYC).", "Our DFT code, r²SCAN single point with independent-particle optics (32 atoms, 24 k-points, 189 empty bands): 11 min on 16 vCPUs (AMD EPYC).", "Our DFT code, r²SCAN single point with independent-particle optics (32 atoms, 24 k-points, 1 k-point for the optics, 106 empty bands): 71 s on 4 vCPUs (AMD EPYC).", "Together these used 6.9 vCPU-hours."]}}